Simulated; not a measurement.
{"formula": "Ti2Ta4Ge3C3", "space_group": "C2/c", "property": "plasma frequency and Fermi velocity", "method": {"name": "r²SCAN", "program": "The DFT code and BoltzTraP2 26.3.1", "known_error": "In our tests on 28 metals, its plasma frequencies missed the measured ones by 13% in the median and were mostly too high, most of all in the magnets Fe and FeSn, at 1.7 and 2.6 times the measured."}, "notes": ["BoltzTraP2 interpolated the bands from 3877 irreducible k-points. The sums over the Fermi surface are at 300 K, without spin–orbit coupling. The plasma frequency is Drude's, unscreened. All electrons are taken to have one mean free path λ, which isn't calculated. Correlations that make electrons heavier are left out."], "values": {"plasma_frequency_eV": 4.28, "rms_fermi_velocity_1e5_m_per_s": 4.24, "resistivity_times_mean_free_path_1e-16_ohm_m2": 13.3, "lowest_plasma_frequency_eV": 3.29, "highest_plasma_frequency_eV": 4.77, "resistivity_times_mean_free_path_along_best_axis_1e-16_ohm_m2": 11.0, "resistivity_times_mean_free_path_along_worst_axis_1e-16_ohm_m2": 20.3}, "structure": {"cell": {"a": 9.498, "b": 5.507, "c": 13.073, "beta": 104}, "sites": [["Ti", "8f", 0.0519, 0.0821, 0.909], ["Ta", "8f", 0.1142, 0.4143, 0.0929], ["Ta", "8f", 0.2204, 0.4177, 0.407], ["Ge", "4e", 0, 0.5954, 0.25], ["Ge", "8f", 0.161, 0.0784, 0.2503], ["C", "4c", 0.25, 0.25, 0], ["C", "8f", 0.0824, 0.2473, 0.5]], "relaxed_in": "r²SCAN", "starting_structure": "a calculated one from the Open Quantum Materials Database"}, "ground_state": {"method": "r²SCAN", "program": "dft", "energy_above_hull_meV_per_atom": 0, "magnetic_order": "none"}, "notes_on_the_results": {"notes": ["The plasma frequency is 4.77 eV along a, 4.62 along b and 3.29 normal to the ab plane, with a root mean square of 4.28. On their own k-mesh, these sums have 0.54 states per eV and atom at the Fermi level.", "The resistivity times λ is 11.0 × 10⁻¹⁶ Ω m² along a, 11.8 along b and 20.3 normal to the ab plane, with a harmonic mean of 13.3."]}, "run_times": {"this_property": ["r²SCAN single point with band energies, 14 runs (24 atoms, 147 k-points): from 34 s (bands at 199 k-points) to 1.8 min (bands at 320 k-points) on 16 vCPUs, summing to 15 min.", "BoltzTraP2, band interpolation and Boltzmann transport, 4 runs (24 atoms, 12 bands): from 5 s (70 irreducible k-points) to 10 s (1,357 irreducible k-points) on 4 vCPUs (Intel Xeon), summing to 25 s.", "BoltzTraP2, band interpolation and Boltzmann transport (24 atoms, 12 bands, 3,877 irreducible k-points): 39 s on 32 vCPUs (Intel Xeon).", "Together these used 4.3 vCPU-hours."]}}